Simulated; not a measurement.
{"formula": "Ce2Ru2Al", "space_group": "Cmce", "property": "electric field gradients and quadrupole couplings", "method": {"name": "r²SCAN", "program": "dft", "known_error": "In our tests on 74 crystals, none a known magnet or with a U, 83 quadrupole couplings lay typically 10% from the measured ones, but small ones can be far off, and in four salts with nearly degenerate d orbitals Fe's Mössbauer splittings were mostly 1.6 to 3 times too large."}, "notes": ["The gradients are for atoms at rest. Vzz is the tensor's principal value of largest size. A coupling is the size of eQVzz/h, for the isotope's tabulated quadrupole moment Q (Stone, IAEA, INDC(NDS)-0833, 2021).", "Spin–orbit coupling is left out, which can move the gradients at and beside Ce. In our tests it moved some heavy elements' by next to nothing, and Bi's in Bi₂Se₃ by over half.", "The gradients are those of the magnetic state, whose order, uneven filling of the orbitals or slight distortion can give a site a gradient or an asymmetry that the structure's symmetry forbids. Where it makes a site's atoms differ, the largest is given. An NQR line leaves out the hyperfine field of that order, which would split it.", "The remaining notes are on the crystal's structure and ground state.", "r²SCAN leaves the 4f electron of trivalent Ce at the Fermi level, which can make an insulator a metal. A partly filled 4f shell has several states in r²SCAN, and a calculation can end in one that is up to 0.1 eV per atom above the lowest."], "caution": "Some of these results are doubtful; see the notes after them.", "structure": {"cell": {"a": 5.882, "b": 10.481, "c": 6.644}, "sites": [["Ce", "8f", 0, 0.1583, 0.4292], ["Ru", "8e", 0.25, 0.378, 0.25], ["Al", "4a", 0, 0, 0]], "relaxed_in": "r²SCAN", "starting_structure": "a calculated one from the Materials Project"}, "values": {"sites": {"Ce": {"Vzz_1e21_V_per_m2": null}, "Ru": {"Vzz_1e21_V_per_m2": 19.2, "asymmetry": 0.53, "isotope": "101Ru", "quadrupole_coupling_size_MHz": 213, "highest_NQR_line_MHz": 61.0}, "Al": {"Vzz_1e21_V_per_m2": -3.66, "asymmetry": 0.89, "Vzz_axis": "at 35° to its shortest bond (to Ru)", "isotope": "27Al", "quadrupole_coupling_size_MHz": 13.0, "highest_NQR_line_MHz": 3.49}}}, "ground_state": {"method": "r²SCAN", "program": "dft", "energy_above_hull_meV_per_atom": 67, "magnetic_order": "ferromagnetic", "kind_of_order_is_decided_in_this_method": false}, "notes_on_the_results": {"notes": ["In 10²¹ V/m², Vzz comes out as +12.9 (asymmetry 0.91) at Ce. That isn't given as a value, since the f shell may be partly filled, and this calculation can't be relied on for which of its orbitals are filled.", "By Löwdin's projections, Al's p orbital along the axis of Vzz holds 0.83 electrons, and the two across it 0.65 each on average. These counts move charge from anions to cations, so they compare only between sites with like neighbours, and to about 0.03 electron. In our tests an imbalance of under 0.2 electron followed the gradient poorly.", "At Ru, a coarser mesh of k-points may change the gradient by up to a quarter, or by 0.04 × 10²¹ V/m² where it is small.", "Where the asymmetry is near 1, Vzz's sign and axis say little.", "The remaining notes are on the crystal's structure and ground state.", "The magnetic order is undecided, since the lowest states are too close to rank with confidence. DFT often gives a metal weak moments that the real one lacks, so this one's may not be real."]}, "run_times": {"this_property": ["r²SCAN single point with electric field gradients, 2 runs (10 atoms, spin-polarised): 4.3 min (960 k-points) and 6.6 min (2,156 k-points) on 16 vCPUs (AMD EPYC).", "r²SCAN single point (10 atoms, 480 k-points, spin-polarised): 96 s on 16 vCPUs (AMD EPYC).", "Together these used 3.3 vCPU-hours."]}}